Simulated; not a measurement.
{"formula": "BaLaZn4", "space_group": "Imm2", "property": "optical response and colour of a metal", "method": {"name": "r²SCAN", "program": "dft", "known_error": "In our tests on 21 metals, its reflectance near 633 nm missed the measured one by 4 percentage points in the median, but by 19 to 28 in copper, TiN and AuAl₂, and in an earlier test by 38 in VN."}, "notes": ["The spectrum is that of independent particles, without local fields or spin–orbit coupling. The free electrons' damping isn't calculated, but taken as 0.1 eV. The transitions between bands are smeared by 0.1 eV, and their lifetimes, which would smooth peaks and dips, are left out.", "A reflectance is a flat surface's at normal incidence, and the colour is that of its mirror reflection in daylight. They and ε are means over polarisations. The film is free-standing and has that mean ε, and the sunlight is AM1.5G. The sphere is far smaller than the wavelength, and a value for a range is a mean over photon energy. The dip is the lowest clear local minimum from 390 to 750 nm, and its place is only rough.", "r²SCAN misplaces the f levels of La, so the transitions from or to them are unreliable.", "The lowest plasmon is taken as the first energy at which ε₁ rises through zero with an ε₂ under 2, or under 5 if that zero is sharp. The strongest peak of energy loss can lie far higher. Over 8 eV ε₁ often grazes zero, so the plasmon can be many eV wide, and another zero could have counted. Its energy hasn't been tested against measurement."], "values": {"unscreened_plasma_energy_of_free_electrons_eV": 3.16, "least_unscreened_plasma_energy_over_polarisations_eV": 2.75, "polarisation_of_plasmon_and_onset": "along a", "lowest_plasmon_eV": 11.08, "interband_onset_eV": null, "reflectance_percent": {"450 nm": 55, "550 nm": 65, "633 nm": 61, "650 nm": 60}, "permittivity_at_633_nm": {"ε1": -5.9, "ε2": 19}, "dip_in_reflectance": {"wavelength_nm": 660, "reflectance_percent": 60}, "interband_ε2": {"0.5 eV": 103, "0.75 eV": 61, "1 eV": 37, "1.25 eV": 29, "1.5 eV": 24, "2 eV": 19, "3 eV": 7.0, "5 eV": 6.3}, "plasmonic_quality_−ε1/ε2_at_633_nm": 0.31, "colour_CIELAB": {"L*": 84, "a*": -5, "b*": 7, "C*": 8}, "sunlight_absorbed_by_an_opaque_piece_percent": 36, "daylight_through_a_10_nm_film_percent": 27, "width_of_hyperbolic_range_eV": 0.0, "absorption_of_a_small_sphere_in_water_um2_per_um3": {"400 to 700 nm": 25, "700 to 1350 nm": 5.1}, "mean_interband_ε2_from_800_to_2500_nm": 47}, "structure": {"cell": {"a": 4.657, "b": 7.965, "c": 7.842}, "sites": [["Ba", "2a", 0, 0, 0], ["La", "2b", 0, 0.5, 0.0742], ["Zn", "4d", 0, 0.1778, 0.377], ["Zn", "4d", 0, 0.29, 0.7113]], "relaxed_in": "r²SCAN", "starting_structure": "a calculated one from the Open Quantum Materials Database"}, "ground_state": {"method": "r²SCAN", "program": "dft", "energy_above_hull_meV_per_atom": 50, "magnetic_order": "none"}, "notes_on_the_results": {"notes": ["The free electrons' plasma energy is 3.16 eV (3.6 along a, 2.7 along b and 3.1 along c). The plasmon is given for light polarised along a, where the crystal conducts best. That polarisation's ε₁ first rises through zero at 3.18 eV, but with an ε₂ of 6.7 that is too damped to count as a plasmon. The lowest zero that is sharp, or has little loss, is the plasmon at 11.08 eV.", "Up to 8 eV, the mean ε₂ of the transitions between bands has a local peak of 8.8 at 3.9 eV. For light polarised along a, the ε₂ of the transitions between bands is already over 1 at 0.3 eV, the lowest energy that is looked at, so no onset is given. A clear window, in which it stays under 1 just above the plasmon, is looked for only where the plasmon lies under 5 eV.", "At 633 nm, depending on the polarisation, it reflects 65% along a, 57% along b and 60% along c, a contrast of 9 points by the unrounded values.", "The absorption of a small sphere of it in water has no strong, clear peak between 0.5 and 5 eV, but rises to 84 μm² per μm³ by 5 eV. The sphere's plasmon needs ε₁ near −3.5 and a small ε₂.", "From 3.19 eV to 3.67 eV, ε₁ is negative for one polarisation and positive for another, and that is the widest of several such stretches. But to count as hyperbolic it has to be larger in size than ε₂ in both, and no such range is 0.05 eV wide. Within that stretch it comes nearest at 3.36 eV, where ε is 0.76 + 7.8i along a, −2.4 + 7.4i along b and −1.0 + 6.6i along c.", "The remaining notes are on the crystal's structure and ground state.", "Another structure of this formula, one built by analogy with a form of LaScZn₄, in space group P6/mmm, lies 46 meV per atom below the crystal."]}, "run_times": {"this_property": ["r²SCAN single point with independent-particle optics (6 atoms, 384 k-points, 96-point k-mesh for the optics, 94 bands, k·p interpolation between the k-points): 88 s on 4 vCPUs (Intel Xeon)."]}}